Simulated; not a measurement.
{"formula": "SnCl2", "space_group": "Pnma", "property": "effective masses", "method": {"name": "r²SCAN+rVV10 without spin–orbit coupling or phonons, as the bare bands' conductivity masses, averaged over each edge's carriers at 300 K", "program": "The DFT code and BoltzTraP2 26.3.1", "known_error": "In our tests against HSE06 with spin–orbit coupling, r²SCAN's mean masses were 8% off for the electrons of 12 semiconductors and 13% off for the holes of nine, which were mostly too light."}, "notes": ["A carrier's mass is the harmonic mean over directions.", "The distance to the next band is the least at one k-point, among the states within 0.1 eV of the edge.", "Spin–orbit coupling on its heavy atoms can change the masses markedly.", "Coordinates of k are in the reciprocal axes of the conventional cell.", "The remaining notes are on the crystal's structure and ground state.", "The gap of a halide in r²SCAN+rVV10 is typically 25 to 35% too narrow, by our tests."], "values": {"electron_mass_mₑ": 0.86, "electron_masses_by_direction_mₑ": {"along b": 0.42, "along a": 1.8, "along c": 1.9}, "electron_density_of_states_mass_mₑ": 2.2, "effective_density_of_conduction_states_at_300_K_per_cm3": 8.3e+19, "conduction_bottom_at": "zone-boundary point k = (0.5, 0, 0.5)", "distance_to_the_next_conduction_band_eV": 0.0, "hole_mass_mₑ": 1.6, "hole_masses_by_direction_mₑ": {"along c": 1.3, "along a": 1.5, "along b": 2.6}, "hole_density_of_states_mass_mₑ": 2.5, "effective_density_of_valence_states_at_300_K_per_cm3": 1e+20, "valence_top_at": "near k = (0, 0.33, 0)", "distance_to_the_next_valence_band_eV": 0.0}, "structure": {"cell": {"a": 7.827, "b": 4.316, "c": 9.304}, "sites": [["Sn", "4c", 0.2305, 0.25, 0.0708], ["Cl", "4c", 0.0226, 0.25, 0.8479], ["Cl", "4c", 0.143, 0.25, 0.4223]], "relaxed_in": "r²SCAN+rVV10", "starting_structure": "a measured one from the Crystallography Open Database"}, "ground_state": {"method": "r²SCAN+rVV10", "program": "dft", "energy_above_hull_meV_per_atom": 0, "magnetic_order": "none"}, "run_times": {"this_property": ["r²SCAN+rVV10 single point with band energies, 6 runs (12 atoms, 36 k-points): from 11 s (bands at 40 k-points) to 16 s (bands at 320 k-points) on 16 vCPUs (AMD EPYC), summing to 87 s.", "r²SCAN+rVV10 single point with band energies (12 atoms, 36 k-points, bands at 1 k-point): 8 s on 4 vCPUs (AMD EPYC).", "BoltzTraP2, band interpolation and Boltzmann transport (12 atoms, 8 bands, 746 irreducible k-points): 20 s on 4 vCPUs (AMD EPYC).", "Together these used 25 vCPU-minutes."]}}